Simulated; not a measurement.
{"formula": "SrCuAgSn2", "space_group": "I-4m2", "property": "Bader charges", "method": {"name": "r²SCAN, with Bader's analysis of the density", "program": "our DFT code", "known_error": "In our tests on over 100 crystals, our DFT code's and VASP's mean charges of an element differed by 0.01 e in the median, and by about 0.3 e at most, in perchlorates, where our DFT code's match a calculation with all the electrons."}, "notes": ["A Bader charge is not an oxidation state: in a salt it's usually smaller, and in an alloy it also counts how the atoms share the space.", "Our own script averages the atoms' charges, and gives any maximum of the density on a bond between two like atoms of a non-metal or metalloid to those atoms.", "Electrons between the atoms, as in an electride, count as an atom's unless the density has a maximum there.", "The values leave out spin–orbit coupling."], "structure": {"cell": {"a": 4.629, "c": 11.285}, "sites": [["Sr", "2a", 0, 0, 0], ["Cu", "2c", 0, 0.5, 0.25], ["Ag", "2d", 0, 0.5, 0.75], ["Sn", "4e", 0, 0, 0.3733]], "relaxed_in": "r²SCAN", "starting_structure": "a calculated one from the Alexandria database"}, "values": {"mean_charges_e": {"Sr": 1.41, "Cu": -0.24, "Ag": -0.47, "Sn": -0.35}, "mean_basin_volumes_Å3": {"Sr": 20.5, "Cu": 18.9, "Ag": 23.4, "Sn": 29.0}}, "ground_state": {"method": "r²SCAN", "program": "our DFT code", "energy_above_hull_meV_per_atom": 41, "magnetic_order": "none"}, "run_times": {"this_property": ["Our DFT code, r²SCAN single point with Bader charges (5 atoms, 864 k-points): 26 s on 4 vCPUs (AMD EPYC)."]}}